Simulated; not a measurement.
{"series": "On FeF₃(01-12) at its fivefold site, one Fe atom takes one Cl after another", "what_changes": "their number", "about": "These values are gathered from the members' own records, and the series may have further members that aren't given here. A pair of members is compared in the methods that have both. The methods disagree on it if two put it in opposite orders, each by more than any stated margin, and it's otherwise too close to tell if one is within that margin. Signs are counted likewise. A percentage is null where the mean size is within the margin. Agreement between methods doesn't show that they're right.", "quantities": [{"quantity": "the energy to take up the last ligand from its acid, in eV", "methods_and_checks": ["A model of a step in thermal atomic layer etching. Materials and reagents are varied systematically, so this pair needn't be a known or workable etch. Each value is the energy of its equation's right side less the left, so a large positive one is a very unfavourable step. What isn't in square brackets is a gas. Each gas is the one written molecule, though some would condense or form dimers, as those of Al and Ga do strongly. Plane-wave PAW DFT, with no zero-point terms. Learned potentials proposed the structures, r²SCAN+rVV10 converged them, and any other method is a single point on those. RPBE has no dispersion term, so can put a state that dispersion binds, as it does a large adsorbed molecule, far too high. This sort missed our check against the temperatures at which chlorosilanes and TiCl₄ begin to etch fluoride powders, which tests only an order. Over 17 cases, the energy of an atom's whole removal from one flat face in r²SCAN+rVV10 put 28 of 38 like pairs (74%) in the measured order, where the mark was 75% and chance gives 50%. Those cases rest on seven slabs, and no other ligand or sort of surface was tested. With two or more ligands on the atom, one search alone can miss a far lower form. "], "members": [{"member": "1", "note": "[surface] + HCl → [Fe with 1 Cl] + HF. By a learned potential, the surface with 1 Cl on its Fe atom and 1 F fewer is metastable by about 0.3 eV. HSE06-D3(BJ) is less sure here.", "r²SCAN+rVV10": -0.09, "HSE06-D3(BJ)": 0.0, "rev-vdW-DF2": -0.04, "ωB97M-V": -0.09}, {"member": "2", "note": "[Fe with 1 Cl] + HCl → [Fe with 2 Cl] + HF. By a learned potential, the surface with 2 Cl on its Fe atom and 2 F fewer is metastable by about 0.7 eV. HSE06-D3(BJ) is less sure here.", "r²SCAN+rVV10": 0.13, "HSE06-D3(BJ)": 0.28, "rev-vdW-DF2": 0.19, "RPBE": 0.6, "ωB97M-V": 0.17}, {"member": "3", "note": "[Fe with 2 Cl] + HCl → [Fe with 3 Cl] + HF. With 3 Cl, 1 Cl lies under the surface, and no way there was calculated. So that state's energy isn't that of binding on top. By a learned potential, the surface with 2 Cl on its Fe atom and 2 F fewer is metastable by about 0.7 eV. HSE06-D3(BJ) is less sure here.", "r²SCAN+rVV10": 0.39, "HSE06-D3(BJ)": 0.33, "rev-vdW-DF2": 0.23, "ωB97M-V": 0.44}]}, {"quantity": "the energy for the atom to leave with its ligands, in eV", "methods_and_checks": ["A model of a step in thermal atomic layer etching. Materials and reagents are varied systematically, so this pair needn't be a known or workable etch. Each value is the energy of its equation's right side less the left, so a large positive one is a very unfavourable step. What isn't in square brackets is a gas. Each gas is the one written molecule, though some would condense or form dimers, as those of Al and Ga do strongly. Plane-wave PAW DFT, with no zero-point terms. Learned potentials proposed the structures, r²SCAN+rVV10 converged them, and any other method is a single point on those. RPBE has no dispersion term, so can put a state that dispersion binds, as it does a large adsorbed molecule, far too high. This sort missed our check against the temperatures at which chlorosilanes and TiCl₄ begin to etch fluoride powders, which tests only an order. Over 17 cases, the energy of an atom's whole removal from one flat face in r²SCAN+rVV10 put 28 of 38 like pairs (74%) in the measured order, where the mark was 75% and chance gives 50%. Those cases rest on seven slabs, and no other ligand or sort of surface was tested. With two or more ligands on the atom, one search alone can miss a far lower form. "], "members": [{"member": "1", "note": "[Fe with 1 Cl] → [vacancy] + FeF₂Cl. By a learned potential, the surface with 1 Cl on its Fe atom and 1 F fewer is metastable by about 0.3 eV. In r²SCAN+rVV10 the vacancy can heal by 0.5 eV. HSE06-D3(BJ) is less sure here.", "r²SCAN+rVV10": 4.69, "HSE06-D3(BJ)": 4.05, "rev-vdW-DF2": 3.62, "RPBE": 2.01, "ωB97M-V": 4.73}, {"member": "2", "note": "[Fe with 2 Cl] → [vacancy] + FeFCl₂. By a learned potential, the surface with 2 Cl on its Fe atom and 2 F fewer is metastable by about 0.7 eV. In r²SCAN+rVV10 the vacancy can heal by 0.5 eV. HSE06-D3(BJ) is less sure here.", "r²SCAN+rVV10": 4.21, "HSE06-D3(BJ)": 3.4, "rev-vdW-DF2": 3.05, "RPBE": 1.05, "ωB97M-V": 4.27}, {"member": "3", "note": "[Fe with 3 Cl] → [vacancy] + FeCl₃. With 3 Cl, 1 Cl lies under the surface, and no way there was calculated. So that state's energy isn't that of binding on top. By a learned potential, the surface with 3 Cl on its Fe atom and 3 F fewer is metastable by about 0.3 eV. In r²SCAN+rVV10 the vacancy can heal by 0.5 eV. HSE06-D3(BJ) is less sure here.", "r²SCAN+rVV10": 3.48, "HSE06-D3(BJ)": 2.69, "rev-vdW-DF2": 2.45, "ωB97M-V": 3.54}]}, {"quantity": "the energy of the whole removal from this site, in eV", "methods_and_checks": ["A model of a step in thermal atomic layer etching. Materials and reagents are varied systematically, so this pair needn't be a known or workable etch. Each value is the energy of its equation's right side less the left, so a large positive one is a very unfavourable step. What isn't in square brackets is a gas. Each gas is the one written molecule, though some would condense or form dimers, as those of Al and Ga do strongly. Plane-wave PAW DFT, with no zero-point terms. Learned potentials proposed the structures, r²SCAN+rVV10 converged them, and any other method is a single point on those. RPBE has no dispersion term, so can put a state that dispersion binds, as it does a large adsorbed molecule, far too high. This sort missed our check against the temperatures at which chlorosilanes and TiCl₄ begin to etch fluoride powders, which tests only an order. Over 17 cases, the energy of an atom's whole removal from one flat face in r²SCAN+rVV10 put 28 of 38 like pairs (74%) in the measured order, where the mark was 75% and chance gives 50%. Those cases rest on seven slabs, and no other ligand or sort of surface was tested. With two or more ligands on the atom, one search alone can miss a far lower form. "], "members": [{"member": "1", "note": "[surface] + HCl → [vacancy] + FeF₂Cl + HF. In r²SCAN+rVV10 the vacancy can heal by 0.5 eV. HSE06-D3(BJ) is less sure here.", "r²SCAN+rVV10": 4.6, "HSE06-D3(BJ)": 4.06, "rev-vdW-DF2": 3.58, "RPBE": 2.24, "ωB97M-V": 4.64}, {"member": "2", "note": "[surface] + 2 HCl → [vacancy] + FeFCl₂ + 2 HF. In r²SCAN+rVV10 the vacancy can heal by 0.5 eV. HSE06-D3(BJ) is less sure here.", "r²SCAN+rVV10": 4.25, "HSE06-D3(BJ)": 3.69, "rev-vdW-DF2": 3.2, "RPBE": 1.89, "ωB97M-V": 4.35}, {"member": "3", "note": "[surface] + 3 HCl → [vacancy] + FeCl₃ + 3 HF. In r²SCAN+rVV10 the vacancy can heal by 0.5 eV. HSE06-D3(BJ) is less sure here.", "r²SCAN+rVV10": 3.91, "HSE06-D3(BJ)": 3.31, "rev-vdW-DF2": 2.83, "RPBE": 1.55, "ωB97M-V": 4.06}], "agreement": {"margin": 0.03, "all methods but RPBE": {"on_each_member's_sign": {"agree": 3, "disagree": 0}, "on_each_pair's_order": {"agree": 3, "disagree": 0}}, "all methods": {"on_each_member's_sign": {"agree": 3, "disagree": 0}, "on_each_pair's_order": {"agree": 3, "disagree": 0}}, "HSE06-D3(BJ) against r²SCAN+rVV10": {"on_each_member's_sign": {"agree": 3, "disagree": 0}, "on_each_pair's_order": {"agree": 3, "disagree": 0}, "mean_difference": -0.567, "mean_absolute_difference_as_percent_of_the_mean_size": 13.3, "mean_absolute_difference_in_changes_between_members_as_percent_of_their_mean_size": 8.7}, "rev-vdW-DF2 against r²SCAN+rVV10": {"on_each_member's_sign": {"agree": 3, "disagree": 0}, "on_each_pair's_order": {"agree": 3, "disagree": 0}, "mean_difference": -1.05, "mean_absolute_difference_as_percent_of_the_mean_size": 24.7, "mean_absolute_difference_in_changes_between_members_as_percent_of_their_mean_size": 8.7}, "ωB97M-V against r²SCAN+rVV10": {"on_each_member's_sign": {"agree": 3, "disagree": 0}, "on_each_pair's_order": {"agree": 3, "disagree": 0}, "mean_difference": 0.0967, "mean_absolute_difference_as_percent_of_the_mean_size": 2.3, "mean_absolute_difference_in_changes_between_members_as_percent_of_their_mean_size": 15.9}, "RPBE against r²SCAN+rVV10": {"on_each_member's_sign": {"agree": 3, "disagree": 0}, "on_each_pair's_order": {"agree": 3, "disagree": 0}, "mean_difference": -2.36, "mean_absolute_difference_as_percent_of_the_mean_size": 55.5, "mean_absolute_difference_in_changes_between_members_as_percent_of_their_mean_size": 0.0}}}, {"quantity": "the energy of the whole removal from the bulk crystal, in eV", "methods_and_checks": ["A model of a step in thermal atomic layer etching. Materials and reagents are varied systematically, so this pair needn't be a known or workable etch. Each value is the energy of its equation's right side less the left, so a large positive one is a very unfavourable step. What isn't in square brackets is a gas. Each gas is the one written molecule, though some would condense or form dimers, as those of Al and Ga do strongly. Plane-wave PAW DFT, with no zero-point terms. Learned potentials proposed the structures, r²SCAN+rVV10 converged them, and any other method is a single point on those. RPBE has no dispersion term, so can put a state that dispersion binds, as it does a large adsorbed molecule, far too high. This sort missed our check against the temperatures at which chlorosilanes and TiCl₄ begin to etch fluoride powders, which tests only an order. Over 17 cases, the energy of an atom's whole removal from one flat face in r²SCAN+rVV10 put 28 of 38 like pairs (74%) in the measured order, where the mark was 75% and chance gives 50%. Those cases rest on seven slabs, and no other ligand or sort of surface was tested. With two or more ligands on the atom, one search alone can miss a far lower form. "], "members": [{"member": "1", "note": "[Fe's share of the crystal] + HCl → FeF₂Cl + HF.", "r²SCAN+rVV10": 2.66, "HSE06-D3(BJ)": 2.28, "rev-vdW-DF2": 1.93, "RPBE": 0.95, "ωB97M-V": 2.7}, {"member": "2", "note": "[Fe's share of the crystal] + 2 HCl → FeFCl₂ + 2 HF.", "r²SCAN+rVV10": 2.32, "HSE06-D3(BJ)": 1.91, "rev-vdW-DF2": 1.56, "RPBE": 0.6, "ωB97M-V": 2.41}, {"member": "3", "note": "[Fe's share of the crystal] + 3 HCl → FeCl₃ + 3 HF.", "r²SCAN+rVV10": 1.98, "HSE06-D3(BJ)": 1.53, "rev-vdW-DF2": 1.18, "RPBE": 0.25, "ωB97M-V": 2.12}], "agreement": {"margin": 0.03, "all methods but RPBE": {"on_each_member's_sign": {"agree": 3, "disagree": 0}, "on_each_pair's_order": {"agree": 3, "disagree": 0}}, "all methods": {"on_each_member's_sign": {"agree": 3, "disagree": 0}, "on_each_pair's_order": {"agree": 3, "disagree": 0}}, "HSE06-D3(BJ) against r²SCAN+rVV10": {"on_each_member's_sign": {"agree": 3, "disagree": 0}, "on_each_pair's_order": {"agree": 3, "disagree": 0}, "mean_difference": -0.413, "mean_absolute_difference_as_percent_of_the_mean_size": 17.8, "mean_absolute_difference_in_changes_between_members_as_percent_of_their_mean_size": 10.3}, "rev-vdW-DF2 against r²SCAN+rVV10": {"on_each_member's_sign": {"agree": 3, "disagree": 0}, "on_each_pair's_order": {"agree": 3, "disagree": 0}, "mean_difference": -0.763, "mean_absolute_difference_as_percent_of_the_mean_size": 32.9, "mean_absolute_difference_in_changes_between_members_as_percent_of_their_mean_size": 10.3}, "ωB97M-V against r²SCAN+rVV10": {"on_each_member's_sign": {"agree": 3, "disagree": 0}, "on_each_pair's_order": {"agree": 3, "disagree": 0}, "mean_difference": 0.09, "mean_absolute_difference_as_percent_of_the_mean_size": 3.9, "mean_absolute_difference_in_changes_between_members_as_percent_of_their_mean_size": 14.7}, "RPBE against r²SCAN+rVV10": {"on_each_member's_sign": {"agree": 3, "disagree": 0}, "on_each_pair's_order": {"agree": 3, "disagree": 0}, "mean_difference": -1.72, "mean_absolute_difference_as_percent_of_the_mean_size": 74.1, "mean_absolute_difference_in_changes_between_members_as_percent_of_their_mean_size": 2.9}}}, {"quantity": "the energy to take up the last ligand from another reagent, in eV", "methods_and_checks": ["A model of a step in thermal atomic layer etching. Materials and reagents are varied systematically, so this pair needn't be a known or workable etch. Each value is the energy of its equation's right side less the left, so a large positive one is a very unfavourable step. What isn't in square brackets is a gas. Each gas is the one written molecule, though some would condense or form dimers, as those of Al and Ga do strongly. Plane-wave PAW DFT, with no zero-point terms. Learned potentials proposed the structures, r²SCAN+rVV10 converged them, and any other method is a single point on those. RPBE has no dispersion term, so can put a state that dispersion binds, as it does a large adsorbed molecule, far too high. This sort missed our check against the temperatures at which chlorosilanes and TiCl₄ begin to etch fluoride powders, which tests only an order. Over 17 cases, the energy of an atom's whole removal from one flat face in r²SCAN+rVV10 put 28 of 38 like pairs (74%) in the measured order, where the mark was 75% and chance gives 50%. Those cases rest on seven slabs, and no other ligand or sort of surface was tested. With two or more ligands on the atom, one search alone can miss a far lower form. "], "members": [{"member": "1", "note": "[surface] + SiCl₄ → [Fe with 1 Cl] + SiFCl₃. By a learned potential, the surface with 1 Cl on its Fe atom and 1 F fewer is metastable by about 0.3 eV. HSE06-D3(BJ) is less sure here.", "r²SCAN+rVV10": -0.64, "HSE06-D3(BJ)": -0.43, "rev-vdW-DF2": -0.52, "RPBE": -0.23, "ωB97M-V": -0.61}, {"member": "2", "note": "[Fe with 1 Cl] + SiCl₄ → [Fe with 2 Cl] + SiFCl₃. By a learned potential, the surface with 2 Cl on its Fe atom and 2 F fewer is metastable by about 0.7 eV. HSE06-D3(BJ) is less sure here.", "r²SCAN+rVV10": -0.41, "HSE06-D3(BJ)": -0.15, "rev-vdW-DF2": -0.29, "RPBE": 0.14, "ωB97M-V": -0.35}, {"member": "3", "note": "[Fe with 2 Cl] + SiCl₄ → [Fe with 3 Cl] + SiFCl₃. With 3 Cl, 1 Cl lies under the surface, and no way there was calculated. So that state's energy isn't that of binding on top. By a learned potential, the surface with 2 Cl on its Fe atom and 2 F fewer is metastable by about 0.7 eV. HSE06-D3(BJ) is less sure here.", "r²SCAN+rVV10": -0.15, "HSE06-D3(BJ)": -0.1, "rev-vdW-DF2": -0.25, "RPBE": 0.01, "ωB97M-V": -0.08}], "agreement": {"margin": 0.03, "all methods but RPBE": {"on_each_member's_sign": {"agree": 3, "disagree": 0}, "on_each_pair's_order": {"agree": 3, "disagree": 0}}, "all methods": {"on_each_member's_sign": {"agree": 1, "disagree": 1, "too_close_to_tell": 1}, "on_each_pair's_order": {"agree": 2, "disagree": 1}}, "HSE06-D3(BJ) against r²SCAN+rVV10": {"on_each_member's_sign": {"agree": 3, "disagree": 0}, "on_each_pair's_order": {"agree": 3, "disagree": 0}, "mean_difference": 0.173, "mean_absolute_difference_as_percent_of_the_mean_size": 43.3, "mean_absolute_difference_in_changes_between_members_as_percent_of_their_mean_size": 42.9}, "rev-vdW-DF2 against r²SCAN+rVV10": {"on_each_member's_sign": {"agree": 3, "disagree": 0}, "on_each_pair's_order": {"agree": 3, "disagree": 0}, "mean_difference": 0.0467, "mean_absolute_difference_as_percent_of_the_mean_size": 28.3, "mean_absolute_difference_in_changes_between_members_as_percent_of_their_mean_size": 44.9}, "ωB97M-V against r²SCAN+rVV10": {"on_each_member's_sign": {"agree": 3, "disagree": 0}, "on_each_pair's_order": {"agree": 3, "disagree": 0}, "mean_difference": 0.0533, "mean_absolute_difference_as_percent_of_the_mean_size": 13.3, "mean_absolute_difference_in_changes_between_members_as_percent_of_their_mean_size": 8.2}, "RPBE against r²SCAN+rVV10": {"on_each_member's_sign": {"agree": 1, "disagree": 1, "too_close_to_tell": 1}, "on_each_pair's_order": {"agree": 2, "disagree": 1}, "mean_difference": 0.373, "mean_absolute_difference_as_percent_of_the_mean_size": 93.3, "mean_absolute_difference_in_changes_between_members_as_percent_of_their_mean_size": 79.6}}}, {"quantity": "the energy of the whole removal from this site by that reagent, in eV", "methods_and_checks": ["A model of a step in thermal atomic layer etching. Materials and reagents are varied systematically, so this pair needn't be a known or workable etch. Each value is the energy of its equation's right side less the left, so a large positive one is a very unfavourable step. What isn't in square brackets is a gas. Each gas is the one written molecule, though some would condense or form dimers, as those of Al and Ga do strongly. Plane-wave PAW DFT, with no zero-point terms. Learned potentials proposed the structures, r²SCAN+rVV10 converged them, and any other method is a single point on those. RPBE has no dispersion term, so can put a state that dispersion binds, as it does a large adsorbed molecule, far too high. This sort missed our check against the temperatures at which chlorosilanes and TiCl₄ begin to etch fluoride powders, which tests only an order. Over 17 cases, the energy of an atom's whole removal from one flat face in r²SCAN+rVV10 put 28 of 38 like pairs (74%) in the measured order, where the mark was 75% and chance gives 50%. Those cases rest on seven slabs, and no other ligand or sort of surface was tested. With two or more ligands on the atom, one search alone can miss a far lower form. "], "members": [{"member": "1", "note": "[surface] + SiCl₄ → [vacancy] + FeF₂Cl + SiFCl₃. In r²SCAN+rVV10 the vacancy can heal by 0.5 eV. HSE06-D3(BJ) is less sure here.", "r²SCAN+rVV10": 4.05, "HSE06-D3(BJ)": 3.62, "rev-vdW-DF2": 3.1, "RPBE": 1.78, "ωB97M-V": 4.12}, {"member": "2", "note": "[surface] + 2 SiCl₄ → [vacancy] + FeFCl₂ + 2 SiFCl₃. In r²SCAN+rVV10 the vacancy can heal by 0.5 eV. HSE06-D3(BJ) is less sure here.", "r²SCAN+rVV10": 3.17, "HSE06-D3(BJ)": 2.82, "rev-vdW-DF2": 2.24, "RPBE": 0.97, "ωB97M-V": 3.31}, {"member": "3", "note": "[surface] + 3 SiCl₄ → [vacancy] + FeCl₃ + 3 SiFCl₃. In r²SCAN+rVV10 the vacancy can heal by 0.5 eV. HSE06-D3(BJ) is less sure here.", "r²SCAN+rVV10": 2.28, "HSE06-D3(BJ)": 2.0, "rev-vdW-DF2": 1.39, "RPBE": 0.16, "ωB97M-V": 2.5}], "agreement": {"margin": 0.03, "all methods but RPBE": {"on_each_member's_sign": {"agree": 3, "disagree": 0}, "on_each_pair's_order": {"agree": 3, "disagree": 0}}, "all methods": {"on_each_member's_sign": {"agree": 3, "disagree": 0}, "on_each_pair's_order": {"agree": 3, "disagree": 0}}, "HSE06-D3(BJ) against r²SCAN+rVV10": {"on_each_member's_sign": {"agree": 3, "disagree": 0}, "on_each_pair's_order": {"agree": 3, "disagree": 0}, "mean_difference": -0.353, "mean_absolute_difference_as_percent_of_the_mean_size": 11.2, "mean_absolute_difference_in_changes_between_members_as_percent_of_their_mean_size": 8.5}, "rev-vdW-DF2 against r²SCAN+rVV10": {"on_each_member's_sign": {"agree": 3, "disagree": 0}, "on_each_pair's_order": {"agree": 3, "disagree": 0}, "mean_difference": -0.923, "mean_absolute_difference_as_percent_of_the_mean_size": 29.2, "mean_absolute_difference_in_changes_between_members_as_percent_of_their_mean_size": 3.4}, "ωB97M-V against r²SCAN+rVV10": {"on_each_member's_sign": {"agree": 3, "disagree": 0}, "on_each_pair's_order": {"agree": 3, "disagree": 0}, "mean_difference": 0.143, "mean_absolute_difference_as_percent_of_the_mean_size": 4.5, "mean_absolute_difference_in_changes_between_members_as_percent_of_their_mean_size": 8.5}, "RPBE against r²SCAN+rVV10": {"on_each_member's_sign": {"agree": 3, "disagree": 0}, "on_each_pair's_order": {"agree": 3, "disagree": 0}, "mean_difference": -2.2, "mean_absolute_difference_as_percent_of_the_mean_size": 69.4, "mean_absolute_difference_in_changes_between_members_as_percent_of_their_mean_size": 8.5}}}]}